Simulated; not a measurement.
{"material": "amorphous Ta₈₂Al₁₈ oxide", "nominal_atomic_percent": {"Al": 5.42, "O": 69.88, "Ta": 24.7}, "how_its_cells_were_made": "The learned potential PET-MAD-S 1.6 cooled 6 melts of about 100 atoms (starting temperature 4300 to 4400 K) at 94 to 97 K/ps, with its pressure corrected to DFT's, to 45% of their starting temperature, and then to 300 K in a few ps. VASP, in r²SCAN+rVV10 without spin, then relaxed each glass's atoms and volume at 0 K. Springs kept the hot anions from pairing. So fast a quench leaves more disorder than a real glass has, and the composition may really crystallise or unmix.", "cell": "Number 2 of 6. One cell's values scatter about the glass's.", "atoms_in_the_cell": {"Al": 6, "O": 69, "Ta": 24}, "structure": {"method": "A learned potential's quench, last relaxed in r²SCAN+rVV10 by our DFT code.", "cubic_cell_side_angstrom": 11.052, "positions_angstrom": {"Al": [[3.44, 9.79, 7.07], [9.7, 8.43, 2.37], [4.57, 7.88, 3.03], [5.02, 2.79, 7.59], [0.86, 9.48, 5.34], [0.99, 2.17, 9.75]], "O": [[10.45, 5.22, 8.64], [7.3, 0.38, 9.26], [9.02, 2.85, 7.59], [0.69, 6.7, 10.19], [1.5, 9.8, 10.99], [2.21, 9.56, 4.05], [1.3, 5.16, 1.57], [7.61, 4.04, 4.72], [5.25, 7.06, 8.41], [10.1, 6.98, 3.34], [1.06, 7.46, 5.27], [5.92, 1.4, 7.11], [4.81, 1.71, 0.9], [10.62, 9.64, 8.89], [4.55, 10.18, 10.71], [7.51, 8.87, 7.57], [2.99, 9.09, 8.74], [8.85, 0.09, 7.43], [0.77, 0.34, 4.67], [5.91, 6.05, 3.94], [0.32, 2.93, 5.83], [4.67, 2.86, 9.26], [7.3, 6.39, 6.71], [5.08, 9.9, 7.96], [9.0, 3.32, 1.77], [3.64, 7.39, 10.64], [3.76, 4.38, 1.62], [4.65, 6.62, 1.75], [0.34, 3.59, 10.68], [3.37, 7.02, 3.95], [0.07, 9.46, 2.45], [10.21, 9.16, 5.85], [4.88, 3.76, 3.98], [3.56, 2.91, 6.6], [5.81, 8.71, 3.86], [6.99, 10.48, 5.58], [8.47, 9.37, 3.17], [2.85, 4.94, 10.3], [4.75, 0.17, 3.5], [7.87, 5.89, 9.92], [4.28, 5.41, 5.91], [6.1, 4.01, 7.05], [2.47, 2.24, 4.12], [6.6, 8.4, 10.0], [8.05, 2.95, 10.23], [0.46, 2.24, 2.17], [9.22, 7.6, 8.66], [6.41, 10.44, 1.73], [2.05, 6.04, 7.59], [10.11, 5.36, 5.96], [3.8, 8.28, 6.27], [6.63, 3.34, 2.04], [3.55, 0.08, 5.92], [7.1, 1.17, 3.58], [10.37, 1.34, 9.75], [1.88, 5.04, 4.91], [7.28, 5.75, 1.78], [1.71, 0.77, 8.87], [2.63, 0.2, 2.07], [2.44, 2.3, 10.78], [9.56, 7.95, 0.63], [1.93, 7.56, 1.65], [5.77, 4.5, 0.11], [1.57, 9.78, 6.97], [1.05, 3.42, 8.29], [9.62, 5.23, 0.46], [10.88, 4.26, 3.53], [9.53, 1.86, 4.07], [3.87, 9.14, 1.99]], "Ta": [[10.96, 3.92, 1.41], [9.81, 6.75, 10.32], [4.67, 10.92, 1.4], [0.03, 5.91, 4.46], [6.67, 10.83, 7.41], [4.06, 3.13, 10.97], [9.4, 9.33, 7.48], [4.7, 8.57, 9.66], [7.66, 4.44, 0.46], [5.56, 4.96, 2.4], [10.48, 3.9, 7.19], [1.81, 9.46, 1.81], [6.89, 10.19, 3.66], [2.92, 6.82, 5.71], [8.69, 1.63, 9.09], [2.92, 6.12, 0.9], [0.31, 2.06, 4.09], [1.38, 10.07, 9.09], [1.38, 5.25, 9.08], [3.02, 0.28, 4.18], [3.33, 3.76, 5.02], [7.96, 2.73, 3.39], [6.35, 5.2, 5.68], [7.11, 7.16, 8.6]]}}, "density": {"method": "The volume that VASP's r²SCAN+rVV10 gave after the learned potential's quench.", "known_error": "It was 4% from the measured density (root mean square) in 45 oxide glasses and dense films.", "g_per_cm3": 6.9}, "thermal_conductivity": {"method": "Calculated by the harmonic theory of Allen and Feldman, in r²SCAN+rVV10 without spin, by our plane-wave PAW DFT code. That relaxed the cell's atoms again at its volume, to 0.003 eV/Å, and found its force constants by perturbation theory, at 500 eV and Γ. They were interpolated to 4×4×4 wavevectors, with the long-ranged forces of the Born charges. A mode's diffusivity sums its couplings to the others by the heat flux, and we gave that sum's delta function a Gaussian's standard deviation of 1.2 meV, which is four spacings of the lower half of the modes. The modes have Bose–Einstein statistics, and the structure is frozen at every temperature. Anharmonicity, the long free paths of sound waves, any electrons' heat and a film's interfaces are left out.", "known_error": "It usually reads low, and it failed its check on films. For about 55 bulk oxide glasses at room temperature, it gave a median 0.8 of the measured value, and 0.65 to 1.1 for eight in ten. About a quarter of those were measured as diffusivities, which we multiplied by our own heat capacities. For 19 oxide and nitride films the median was 0.8 too, but that range was 0.5 to 1.6, and it predicted the changes between one laboratory's films no better than assuming none. In–Zn and In–Ga–Zn oxides read 0.45 to 0.75, and no oxide of Hf or Zr could be checked. Other temperatures are nearly unchecked, and the cold values can be much lower still, as Si₃N₄'s was at 100 K.", "at_300_k_w_per_m_k": 0.674, "along_x_y_and_z_at_300_k_w_per_m_k": [0.646, 0.678, 0.696], "by_temperature_w_per_m_k": {"100 K": 0.345, "150 K": 0.466, "200 K": 0.555, "250 K": 0.622, "300 K": 0.674, "400 K": 0.742, "500 K": 0.783, "600 K": 0.809}}, "dielectric_response": {"method": "Perturbation theory in r²SCAN+rVV10 by our DFT code, on a shifted 2×2×2 mesh, with the ions' part from the harmonic modes at Γ. One soft mode can dominate that part in a cell.", "known_error": "These weren't themselves checked against measurements. In 356 oxide cells both constants were a median 2% above those of a method in VASP, whose static constant erred by about 25% against measured oxides. That one was 1.6 to 1.8 times too high for five of nine films with much La or Zr, and only 0.4 to 0.6 of the four highest measured constants, those of Nb₂O₅, SrTa₂O₆, LaLuO₃ and a bismuth borate.", "electronic_dielectric_constant": 3.9, "static_dielectric_constant": 15.0, "mean_born_charges_e": {"Al": 3.53, "O": -2.31, "Ta": 5.75}}, "run_times": ["r²SCAN+rVV10 relaxation, perturbation theory with a field and Allen–Feldman sums in our DFT code (99 atoms): 576 s on 16 vCPUs (Intel Xeon)."]}